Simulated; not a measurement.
{"formula": "LiLa3SiS7", "space_group": "P6_3", "property": "refractive index and optical absorption", "method": {"name": "r²SCAN by independent particles, moved to HSE06's gap, without excitons, local fields, phonons or spin–orbit coupling", "program": "dft", "known_error": "In our tests on 54 crystals with direct gaps over 1.2 eV, it missed the refractive index measured below the gap by 3% on average, while Abbe numbers were about a quarter too high, and absorption near the edge was often only half the measured."}, "notes": ["r²SCAN misplaces the f levels of La, so the transitions from or to them are unreliable.", "The onsets share the error of HSE06's gap. In our tests on 150 semiconductors to which it gave 1 to 4 eV, HSE06 missed the measured gap by 0.3 eV on average, and was up to about 1 eV too narrow in ionic ones.", "The remaining notes are on the crystal's structure and ground state.", "The gap in r²SCAN is typically 20 to 30% too narrow, by our tests."], "values": {"refractive_index_at_long_wavelengths": 2.46, "electronic_permittivity": 6.05, "refractive_index_at_589_nm": 2.6, "refractive_index_at_589_nm_by_polarisation": {"across c": 2.6, "along c": 2.59}, "birefringence_at_long_wavelengths": 0.011, "birefringence_at_589_nm": 0.015, "abbe_number": 14, "onset_of_direct_absorption_at_1_per_μm_eV": 3.36, "onset_above_band_gap_eV": 0.57, "onset_of_direct_absorption_at_10_per_μm_eV": 3.72, "direct_absorption_at_589_nm_per_μm": 0, "efficiency_of_an_ideal_solar_cell_0.5_μm_thick_by_direct_absorption_percent": 2.6}, "structure": {"cell": {"a": 10.386, "c": 5.786}, "sites": [["Li", "2a", 0, 0, 0], ["La", "6c", 0.1227, 0.3573, 0.2424], ["Si", "2b", "1/3", "2/3", 0.6564], ["S", "2b", "1/3", "2/3", 0.0187], ["S", "6c", 0.0818, 0.2414, 0.7568], ["S", "6c", 0.1167, 0.5917, 0.5176]], "relaxed_in": "r²SCAN", "starting_structure": "a guess, made by putting other elements into another crystal's structure, and relaxing or resizing it with learned potentials"}, "ground_state": {"method": "r²SCAN", "program": "dft", "energy_above_hull_meV_per_atom": 0, "magnetic_order": "none"}, "notes_on_the_results": {"notes": ["Every transition is moved up by 0.50 eV, which makes the least direct gap 2.94 eV, as in HSE06. The band gap in HSE06 is 2.79 eV, and without phonons nothing is absorbed between the two.", "The transition across r²SCAN's least direct gap, at K, is forbidden or nearly so: its Kane energy 2|p|²/m is under 0.01 eV. The first transition at that point whose mean Kane energy is 1 eV or more lies 0.73 eV higher.", "Direct absorption that is under 1 per μm, but can still matter in a thick piece, begins at the least direct gap of 2.94 eV.", "Some polarisation reaches 1 per μm at 3.08 eV, and at 3.52 eV all of them do, a spread of 0.44 eV. By axis, it is first reached at 3.08 eV across c and 3.52 eV along c. In between, the strongest absorption falls back to 0.70 per μm, at 3.25 eV.", "Up to 10 eV, the mean ε₂, smoothed by 0.1 eV, has a peak of 9.8 at 6.2 eV.", "Sunlight (AM1.5G) offers 3.2 mA/cm² above the band gap of 2.79 eV, of which a film 500 nm thick on a mirror, with no reflection at its front, absorbs 1.1 by direct transitions. With only the radiative loss of a perfect absorber with that gap, a film's efficiency would be 2.6%."]}, "run_times": {"this_property": ["HSE06 single point with band energies (24 atoms, 36 k-points, bands at 2 k-points): 54 s on 32 vCPUs (Intel Xeon).", "r²SCAN single point with independent-particle optics (24 atoms, 45 k-points, 255 bands, k·p interpolation between the k-points): 3.1 min on 4 vCPUs (Intel Xeon).", "r²SCAN single point with independent-particle optics (24 atoms, 45 k-points, 1 k-point for the optics, 112 empty bands): 82 s on 4 vCPUs (Intel Xeon).", "Together these used 47 vCPU-minutes."]}}